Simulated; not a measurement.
{"formula": "Eu2CdZn", "space_group": "P4/mmm", "property": "magnetic ground state among collinear orders", "method": {"name": "r²SCAN", "program": "dft", "known_error": "On compounds whose moments are Eu's in our tests, it told rightly whether a magnet has a net moment or is an antiferromagnet in 40 of 65, gave a net moment to 25 of the 51 antiferromagnets, and gave moments to all 6 that have no magnetic order. Its competing phases and elements may have used any of our builds. Put on one zero, their energies agreed within 0.13 meV per atom in nine of ten, but about one magnetic run in fifty ended in another state."}, "notes": ["The moments are spins alone, and a site's is that within a sphere whose radius is about 0.4 of its atom's shortest bond.", "r²SCAN puts Eu's filled 4f levels too high, which narrows the gap of a compound of divalent Eu or closes it, and its volume can be 5% too small.", "r²SCAN can choose the wrong magnetic order in a metal."], "caution": "Some of these results are doubtful; see the notes after them.", "values": {"magnetic_order": "antiferromagnetic", "kind_of_order_is_decided_in_this_method": true, "net_moment_μB_per_formula_unit": 0.0, "site_moments_μB": {"Eu": [6.92, -6.92]}, "list_of_orders": [{"order": "spins opposed in all of the Eu–Eu pairs at 3.63 Å, half at 3.80 Å and all at 4.08 Å", "energy_meV_per_magnetic_atom": -60}, {"order": "the ground state's order (spins opposed in none of the Eu–Eu pairs at 3.63 Å, all at 3.80 Å and none at 4.08 Å)", "energy_meV_per_magnetic_atom": -60}, {"order": "spins opposed in none of the Eu–Eu pairs at 3.63 Å, all at 3.80 Å and all at 4.08 Å", "energy_meV_per_magnetic_atom": -40}, {"order": "spins opposed in none of the Eu–Eu pairs at 3.63 Å, half at 3.80 Å and all at 4.08 Å", "energy_meV_per_magnetic_atom": -27}, {"order": "parallel spins", "energy_meV_per_magnetic_atom": 0}]}, "structure": {"cell": {"a": 3.817, "c": 7.606}, "sites": [["Eu", "2g", 0, 0, 0.2648], ["Cd", "1c", 0.5, 0.5, 0], ["Zn", "1d", 0.5, 0.5, 0.5]], "relaxed_in": "r²SCAN", "starting_structure": "a calculated one from the Alexandria database"}, "ground_state": {"method": "r²SCAN", "program": "dft", "energy_above_hull_meV_per_atom": 2}, "notes_on_the_results": {"notes": ["By their coarse meshes of k-points, the list's energies can be several meV off.", "Learned potentials relaxed some other structures of this formula and put them higher, and DFT didn't calculate them, so one may still be lower.", "Spins are parallel out to 3.58 Å, and opposed in all of the Eu–Eu pairs at 3.82 Å and in none at 4.03 Å. The spins form alternating (110) layers, 2.7 Å apart.", "This is the lowest state found from 12 collinear starts. The list's distances and energies, per Eu, are from rougher runs with fewer k-points, on the structure relaxed from parallel spins. With the two compared states relaxed and with the full k-points, this state lies 61 meV per Eu below parallel spins. The order that is lowest in the list has no final run to set against this one, so the pattern of the opposed spins is in doubt. The list leaves out further states, from −24 up."]}}